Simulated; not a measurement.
{"formula": "Ba4Au3Ge20", "space_group": "Pm-3n", "property": "relaxed structure and ground state", "method": {"name": "PBEsol", "program": "dft", "in_general": "The crystal is relaxed with density functional theory in a plane-wave PAW code, using PBEsol, a GGA functional, with spin. DFT starts from a learned potential's guess (PET-MAD or PET-OMat) where that lies near the starting structure, and from the starting structure too where the guess goes far. A few collinear magnetic orders are tried wherever a moment survives, and the relaxation keeps the starting symmetry unless such an order lowers it. All this is at 0 K, for perfectly ordered crystals, without zero-point energy, spin–orbit coupling, a Hubbard U or long-range dispersion forces."}, "structure": {"cell": {"a": 10.779}, "sites": [["Ba", "2a", 0, 0, 0], ["Ba", "6c", 0.25, 0, 0.5], ["Au", "6d", 0.25, 0.5, 0], ["Ge", "16i", 0.1831, 0.1831, 0.1831], ["Ge", "24k", 0, 0.1168, 0.3094]], "relaxed_in": "PBEsol", "starting_structure": "a calculated one from the Materials Project", "before_relaxation": {"space_group": "Pm-3n", "cell": {"a": 11.004}, "sites": [["Ba", "2a", 0, 0, 0], ["Ba", "6c", 0.25, 0, 0.5], ["Au", "6d", 0.25, 0.5, 0], ["Ge", "16i", 0.1831, 0.1831, 0.1831], ["Ge", "24k", 0, 0.1167, 0.3086]]}}, "values": {"volume_Å3_per_atom": 23.19, "density_g_per_cm3": 6.88, "formation_energy_eV_per_atom": -0.365, "band_gap_eV": 0.0, "magnetic_order": "none"}, "notes_on_the_results": {"notes": ["Relaxed Ba₄Au₃Ge₂₀: space group Pm-3n, 54 atoms in the primitive cell, 23.19 Å³ per atom, 6.88 g/cm³", "Neighbours: Ba1 has 20 Ge (8 at 3.42 and 12 at 3.56 Å). Ba2 has 20 Ge (8 at 3.61, 8 at 4.01 and 4 at 4.18 Å) and 4 Au at 3.81 Å. Au has 4 Ge at 2.51 Å and 4 Ba at 3.81 Å. Ge1 has 4 Ge at 2.50 Å, 4 Ba (1 at 3.42 and 3 at 4.01 Å) and 3 Au at 4.01 Å [9 more Ge at 3.95 to 4.04 Å]. Ge2 has 3 Ge (2 at 2.50 and 1 at 2.52 Å), 1 Au at 2.51 Å and 4 Ba (1 at 3.56, 2 at 3.61 and 1 at 4.18 Å) [11 more Ge at 4.02 to 4.12 Å].", "Formation energy: −0.365 eV per atom, from bcc Ba (space group Im-3m), fcc Au (space group Fm-3m) and Ge (space group Fd-3m).", "Magnetism: no moments survive from a start with parallel spins.", "Band gap (PBEsol): none, so it is a metal. The density of states at the Fermi level, averaged over about 0.1 eV, is 0.27 per eV per atom."]}, "run_times": {"this_calculation": ["The learned potential PET-MAD, first guess at the structure, which DFT may not use (54 atoms): 13 s on 4 vCPUs (AMD EPYC).", "PBEsol single point, 3 runs (54 atoms): from 24 s (3×3×3 k-mesh, spin-polarised) to 34 s (32 k-points, spin-polarised, light settings) on 16 vCPUs (Intel Xeon), summing to 86 s.", "PBEsol single point (54 atoms, 32 k-points, light settings): 27 s on 4 vCPUs (AMD EPYC).", "PBEsol relaxation (54 atoms, 32 k-points, 5 steps): 34 s on 16 vCPUs (Intel Xeon).", "PBEsol single point with band energies, 2 runs (54 atoms, 54 k-points, bands at 19 k-points): 41 to 44 s each on 16 vCPUs (Intel Xeon).", "Together these used 57 vCPU-minutes."]}}